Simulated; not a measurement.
{"formula": "Sr2TiO4", "space_group": "P2_1/c", "property": "band gap", "method": {"name": "HSE06, without phonons or spin–orbit coupling, but for the values that name the coupling", "program": "dft"}, "notes": ["Coordinates of k are in the reciprocal axes of the conventional cell."], "values": {"band_gap_eV": 5.86, "gap_type": "indirect", "valence_top_at": "zone-boundary point k = (0.5, 0, 0)", "conduction_bottom_at": "Γ", "least_direct_gap_eV": 5.91, "least_direct_gap_at": "Γ", "band_gap_with_spin_orbit_eV": 5.86}, "measured": ["Measured on Sr2TiO4 (I4/mmm): band gap 3.52 eV (powder, 295 K, diffuse reflectance).", "Measured on Sr2TiO4 (I4/mmm): band gap 3.5 eV (powder, UV-Vis against BaSO4)."], "structure": {"cell": {"a": 5.956, "b": 7.296, "c": 11.12, "beta": 116.27}, "sites": [["Sr", "4e", 0.0107, 0.0014, 0.2974], ["Sr", "4e", 0.2877, 0.6541, 0.5668], ["Ti", "4e", 0.3548, 0.2176, 0.5832], ["O", "4e", 0.1425, 0.1651, 0.1366], ["O", "4e", 0.2648, 0.5175, 0.0547], ["O", "4e", 0.2839, 0.1667, 0.9249], ["O", "4e", 0.3147, 0.7443, 0.7991]], "relaxed_in": "r²SCAN", "starting_structure": "a guess, made by putting other elements into another crystal's structure, and relaxing or resizing it with learned potentials"}, "ground_state": {"method": "r²SCAN", "program": "dft", "energy_above_hull_meV_per_atom": 34, "band_gap_eV": 4.89, "magnetic_order": "none"}, "notes_on_the_results": {"notes": ["Spin–orbit coupling doesn't change the gap in r²SCAN on this structure, and so is taken not to change HSE06's.", "The remaining notes are on the crystal's structure and ground state.", "The crystal lies 34 meV per atom above another structure of this formula, a measured one (COD 1517788) in space group I4/mmm."], "on_the_method": {"known_error": "In our tests on 35 oxides of early transition metals to which it gave over 4 eV, HSE06's gap was always wider than the measured one, mostly an edge of absorption, by 1.0 eV on average."}}, "run_times": {"this_property": ["HSE06 single point with band energies (28 atoms, 18 k-points, bands at 7 k-points): 35 s on 16 vCPUs (AMD EPYC).", "r²SCAN+SOC single point with band energies (28 atoms, 24 k-points, with a search for the band edges over many further k-points): 27 s on 16 vCPUs (AMD EPYC).", "Together these used 17 vCPU-minutes.", "Of these, the runs added for a study of the band edges with spin–orbit coupling (methods run: r²SCAN+SOC) used 7.2 vCPU-minutes.", "A calculation may also rest on runs that weren't added for it."]}}